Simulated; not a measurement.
{"formula": "MgFeF4", "space_group": "C2/c", "property": "relaxed structure and formation energy", "method": {"name": "r²SCAN+U (U = 2.5 eV on Fe)", "program": "dft", "known_error": "On oxides and halides with a U in our tests, it missed measured formation enthalpies by 0.03 eV per atom and volumes by 1% on average. Its competing phases and elements may have used any of our builds. Put on one zero, their energies agreed within 0.13 meV per atom in nine of ten, but about one magnetic run in fifty ended in another state."}, "notes": ["A learned potential took the relaxation's first steps, and DFT finished it. No distortion of lower symmetry was looked for, except any that an order of spins or orbitals brings, so the crystal may be unstable against one.", "The hull is built from a list of measured and predicted phases of these elements, in the same method. Most of those were relaxed by a learned potential and then loosely by DFT, which in a few left the potential's cell as it was.", "The energies of the metals with a U, and of O₂, F₂ and Cl₂, each have a shift that is fitted to measured formation enthalpies.", "In our tests on fluorides of Cr and Co, the method favoured the metal's higher valence by about 0.2 eV per metal atom, which bears on the energy above the hull.", "A label such as F1 counts that element's sites, in the structure's order.", "The formation energy is relative to hcp Mg, Fe's fitted energy and F₂'s fitted energy.", "Its gap is called direct or indirect in the zone of the magnetic cell, which is twice as large as the crystal's primitive cell and folds its bands.", "In our tests on five chlorides and bromides, the gap in r²SCAN with a U was up to 1.5 eV too narrow. We have tested no fluoride, whose gap may be several eV too narrow.", "r²SCAN+U can choose the wrong magnetic order, or give one to a crystal that really has none."], "caution": "Some of these results are doubtful; see the notes after them.", "structure": {"cell": {"a": 6.861, "b": 10.843, "c": 4.915, "beta": 132.74}, "sites": [["Mg", "4e", 0, 0.0867, 0.25], ["Fe", "4e", 0, 0.654, 0.25], ["F", "8f", 0.1842, 0.2032, 0.1834], ["F", "8f", 0.2337, 0.0432, 0.7853]], "relaxed_in": "r²SCAN+U (U = 2.5 eV on Fe)", "before_relaxation": {"source": "a calculated one from the Alexandria database", "space_group": "C2/c", "cell": {"a": 6.985, "b": 11.064, "c": 4.981, "beta": 133.12}, "sites": [["Mg", "4e", 0, 0.0862, 0.25], ["Fe", "4e", 0, 0.6558, 0.25], ["F", "8f", 0.1846, 0.2019, 0.1838], ["F", "8f", 0.2342, 0.0439, 0.7875]]}}, "values": {"formation_energy_eV_per_atom": -3.141, "energy_above_hull_meV_per_atom": 53, "band_gap_eV": 3.28, "gap_is_direct": false, "least_direct_gap_eV": 3.32, "density_g_per_cm3": 3.86, "volume_Å3_per_atom": 11.19, "magnetic_order": "antiferromagnetic", "kind_of_order_is_decided_in_this_method": false, "net_moment_μB_per_formula_unit": 0.0, "dimensions_of_bonding": 3, "is_polar": false, "nearest_neighbours_Å": {"Mg–F": 1.97, "Fe–F": 2.03}, "neighbours": {"Mg": "6 F (2 at 1.97, 2 at 2.00 and 2 at 2.05 Å) [MgF₆ octahedron, angles 80 to 110°]", "Fe": "6 F (2 at 2.03, 2 at 2.08 and 2 at 2.21 Å) [FeF₆ octahedron, angles 79 to 112°]", "F1": "1 Mg at 1.97 Å and 2 Fe at 2.03 and 2.21 Å", "F2": "2 Mg at 2.00 and 2.05 Å and 1 Fe at 2.08 Å"}, "shortest_distances_of_other_pairs_Å": {"Mg–Mg": 3.09, "Fe–Fe": 3.27, "Mg–Fe": 3.51}, "lowest_mixture_of_other_formulas": [{"formula": "FeF2", "space_group": "P4_2/mnm", "share_of_atoms": 0.5, "formation_energy_eV_per_atom": -2.537, "structure_is_from": "the Materials Project"}, {"formula": "MgF2", "space_group": "P4_2/mnm", "share_of_atoms": 0.5, "formation_energy_eV_per_atom": -3.849, "structure_is_from": "the Materials Project"}], "energy_above_that_mixture_meV_per_atom": 53}, "notes_on_the_results": {"notes": ["Through its 6 F, Mg shares edges with 2 Mg, and corners with 8 Fe. Through its 6 F, Fe shares edges with 2 Fe, and corners with 8 Mg.", "Another structure of this formula, one from the Materials Project in space group P-1, lies 21 meV per atom above the crystal.", "The magnetic order is undecided, since the lowest states are too close to rank with confidence.", "Occupations of the d shells' natural orbitals, out of 1 for each spin, with U = 2.5 eV on Fe: Fe, majority 1.00 × 5 and minority 1.00, 0.08, 0.06, 0.03 × 2.", "The electrons with a U may settle in several states, and this is the lowest that a search found in this cell."]}, "run_times": {"relaxation_and_ground_state": ["The learned potential PET-OMat, first guess at the structure, which DFT may not use (12 atoms): 8 s on 4 vCPUs (AMD EPYC).", "r²SCAN+U single point, 13 runs: from 6 s (12 atoms, 75 k-points, light settings) to 15 s (24 atoms, 18 k-points, spin-polarised, light settings) on 4 vCPUs (AMD EPYC), summing to 2.7 min.", "r²SCAN+U single point, 10 runs (spin-polarised): from 8 s (24 atoms, 48 k-points, light settings) to 24 s (24 atoms, 144 k-points) on 16 vCPUs (AMD EPYC), summing to 2.0 min.", "r²SCAN+U search for the lowest filling of the orbitals, 2 runs (spin-polarised, light settings): 22 s (24 atoms, 12 k-points) and 48 s (12 atoms, 3×3×3 k-mesh) on 4 vCPUs (AMD EPYC).", "r²SCAN+U relaxation (12 atoms, 75 k-points, spin-polarised, 7 steps): 14 s on 16 vCPUs (AMD EPYC).", "r²SCAN+U single point with band energies, 2 runs (24 atoms, 144 k-points, spin-polarised): 27 s (bands at 20 k-points) and 37 s (bands at 109 k-points) on 16 vCPUs (AMD EPYC).", "Together these used 69 vCPU-minutes."]}}